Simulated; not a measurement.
{"formula": "BaSrPtO3", "space_group": "C2/m", "property": "electronic permittivity and Born charges", "method": {"name": "HSE06 perturbation theory, with the ions held, on the structure from r²SCAN", "program": "dft", "known_error": "In our tests of HSE06 on 19 crystals without moments, the electronic permittivity was typically 2% from the measured one, and at worst 35% too low."}, "notes": ["The indices and the reflectance, at normal incidence, hold well below the gap and above the vibrations, and the polarisability is by Clausius and Mossotti's relation. A single permittivity is a mean over directions, and the single index and the reflectance follow from the mean electronic permittivity. The principal indices are listed lowest first, and the birefringence is their spread.", "Tensors have x along a and y in the plane of a and b, and a Born tensor is that of the atom at its site's listed position, with a row for each direction of the field. An element's sites are numbered in the structure's order.", "The structure's stability wasn't tested in HSE06.", "The values leave out spin–orbit coupling."], "caution": "Some of these results are doubtful; see the notes after them.", "structure": {"cell": {"a": 13.577, "b": 4.006, "c": 7.556, "beta": 106.12}, "sites": [["Ba", "4i", 0.1444, 0, 0.0743], ["Sr", "4i", 0.148, 0, 0.5717], ["Pt", "4i", 0.4995, 0, 0.7456], ["O", "4i", 0.0007, 0, 0.712], ["O", "4i", 0.3406, 0, 0.6602], ["O", "4i", 0.3425, 0, 0.1814]], "relaxed_in": "r²SCAN", "starting_structure": "a calculated one from the Alexandria database"}, "values": {"electronic_permittivity": 4.87, "refractive_index": 2.21, "principal_refractive_indices": [2.104, 2.191, 2.318], "birefringence": 0.214, "reflectance_below_the_gap": 0.141, "electronic_polarisability_Å3_per_formula_unit": 13.3, "electronic_permittivity_tensor": [[4.78, 0, 0.09], [0, 5.37, 0], [0.09, 0, 4.45]], "born_charges_e": [{"site": "Ba", "mean": 2.82, "tensor": [[2.98, 0, -0.01], [0, 2.7, 0], [0, 0, 2.78]]}, {"site": "Sr", "mean": 2.69, "tensor": [[2.81, 0, 0.05], [0, 2.41, 0], [0.05, 0, 2.86]]}, {"site": "Pt", "mean": 1.23, "tensor": [[1.84, 0, 0.89], [0, 2.78, 0], [0.88, 0, -0.93]]}, {"site": "O1", "mean": -2.26, "tensor": [[-1.23, 0, -0.03], [0, -4.4, 0], [-0.03, 0, -1.15]]}, {"site": "O2", "mean": -2.23, "tensor": [[-3.07, 0, -0.43], [0, -1.77, 0], [-0.51, 0, -1.84]]}, {"site": "O3", "mean": -2.26, "tensor": [[-3.33, 0, -0.46], [0, -1.72, 0], [-0.39, 0, -1.72]]}]}, "ground_state": {"method": "r²SCAN", "program": "dft", "energy_above_hull_meV_per_atom": 6, "magnetic_order": "none"}, "notes_on_the_results": {"notes": ["Those differ slightly, which adds to the error of any difference between the runs, and can by itself fail a check.", "The field's k-mesh was a little too coarse. So HSE06's response is corrected by two thirds of the change that r²SCAN shows from that mesh to a converged one, since HSE06's electronic permittivity changed by about that share in our tests. Uncorrected, the mean electronic permittivity is 4.77.", "Where the gap without exact exchange is narrow or closed, as it is here, HSE06's electronic permittivity can be far off.", "The remaining notes are on the crystal's structure and ground state.", "In our tests on compounds of Rh, Ir, Pd, Pt or Au with oxygen or a halogen, so narrow a gap in r²SCAN was typically 45 to 65% narrower than HSE06's, which may itself be too wide."]}, "run_times": {"this_property": ["HSE06 single point (12 atoms, 36 k-points): 20 s on 16 vCPUs (Intel Xeon).", "HSE06 DFPT permittivity and Born charges with their ground state (12 atoms, 36 k-points): 7.2 min on 16 vCPUs (Intel Xeon).", "r²SCAN DFPT permittivity and Born charges with their ground state (12 atoms, 36 k-points): 55 s on 16 vCPUs (Intel Xeon).", "r²SCAN DFPT permittivity and Born charges with their ground state (12 atoms, 120 k-points, 810-point k-mesh for the density and further k-points of its own for the field's response): 2.1 min on 16 vCPUs (AMD EPYC).", "Together these used 2.8 vCPU-hours."]}}